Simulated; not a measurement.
{"material": "amorphous Si₁₀Te₅₀S₄₀", "nominal_atomic_percent": {"S": 40.0, "Si": 10.0, "Te": 50.0}, "how_its_cells_were_made": "A learned potential (a NEP) cooled 6 melts of about 100 atoms (starting temperature 1200 K) at 0.7 K/ps, under 0.3 GPa, and another, PET-MAD, annealed them. VASP, in r²SCAN+rVV10 without spin, then relaxed each glass's atoms and volume at 0 K. The melts were cooled under a load, which was chosen to bring six trial glasses near their measured densities. So fast a quench leaves more disorder than a real glass has, and the composition may really crystallise or unmix.", "cell": "Number 2 of 6. One cell's values scatter about the glass's.", "atoms_in_the_cell": {"S": 40, "Si": 10, "Te": 50}, "structure": {"method": "A learned potential's quench, last relaxed in r²SCAN+rVV10 by our DFT code.", "cubic_cell_side_angstrom": 14.612, "positions_angstrom": {"S": [[3.76, 6.81, 8.55], [1.6, 7.35, 5.35], [10.01, 9.23, 5.62], [13.88, 9.77, 5.59], [5.07, 4.82, 5.94], [13.72, 13.95, 0.26], [9.69, 1.33, 8.96], [6.45, 4.04, 2.53], [11.76, 7.13, 11.32], [10.25, 4.87, 9.58], [11.78, 10.78, 8.34], [10.56, 11.88, 14.12], [11.38, 5.76, 0.9], [6.46, 10.23, 10.8], [8.87, 5.54, 12.85], [12.81, 2.87, 0.94], [4.08, 4.59, 12.2], [2.76, 3.52, 8.3], [7.86, 2.64, 6.31], [1.98, 9.55, 7.82], [8.46, 5.82, 6.41], [9.36, 8.28, 8.97], [1.7, 4.41, 6.78], [9.81, 3.95, 3.62], [12.2, 7.34, 7.73], [2.43, 10.68, 4.45], [1.61, 11.06, 0.4], [2.37, 9.16, 11.43], [14.21, 0.57, 13.29], [11.29, 3.61, 6.5], [5.25, 1.1, 7.55], [12.4, 1.41, 3.98], [9.28, 2.96, 0.07], [0.33, 5.79, 1.24], [2.93, 3.01, 11.6], [11.88, 3.85, 12.48], [0.87, 5.77, 10.88], [6.25, 4.49, 8.97], [5.29, 0.47, 9.47], [13.25, 4.76, 3.9]], "Si": [[4.41, 4.85, 7.96], [13.15, 4.85, 1.74], [11.72, 3.38, 4.42], [6.93, 4.44, 6.93], [1.38, 9.49, 5.79], [10.81, 9.0, 7.58], [10.53, 5.34, 11.69], [9.36, 4.02, 5.69], [10.92, 6.87, 9.38], [11.23, 3.87, 14.52]], "Te": [[12.24, 0.43, 9.91], [1.51, 6.82, 7.69], [6.45, 1.12, 13.95], [7.99, 8.1, 0.97], [3.04, 13.9, 4.82], [1.39, 2.25, 2.41], [13.77, 12.14, 5.16], [1.23, 13.3, 1.3], [0.46, 0.58, 6.93], [6.92, 7.28, 3.35], [10.01, 14.22, 12.54], [10.23, 11.9, 9.85], [7.45, 13.26, 12.31], [4.54, 5.52, 2.09], [14.17, 7.88, 14.48], [7.74, 11.25, 14.35], [2.86, 12.16, 8.69], [12.57, 11.69, 2.66], [9.63, 0.75, 1.13], [0.2, 9.6, 10.6], [5.6, 1.81, 2.1], [10.41, 9.36, 2.02], [2.93, 14.61, 10.09], [7.84, 10.95, 6.99], [11.16, 7.71, 4.0], [0.15, 12.73, 8.17], [5.54, 13.75, 6.02], [13.59, 10.42, 13.02], [4.63, 9.03, 4.03], [8.73, 13.53, 8.03], [2.93, 2.07, 4.64], [10.89, 0.08, 5.43], [13.94, 2.27, 8.84], [7.29, 7.98, 11.56], [3.19, 3.46, 0.62], [10.86, 9.99, 12.65], [8.73, 1.77, 11.08], [5.4, 7.46, 13.43], [0.66, 3.78, 12.14], [3.76, 0.25, 13.98], [7.92, 0.77, 3.34], [14.41, 13.76, 11.27], [0.59, 9.45, 1.93], [4.69, 12.77, 1.93], [4.93, 10.85, 14.52], [5.71, 10.11, 8.53], [2.68, 6.75, 12.43], [10.1, 12.83, 3.55], [3.88, 12.72, 12.28], [6.16, 11.31, 3.83]]}}, "density": {"method": "The volume that VASP's r²SCAN+rVV10 gave after the learned potential's quench.", "known_error": "It was about 4% under the measured density in 32 chalcogenide glasses and films.", "g_per_cm3": 4.23}, "thermal_conductivity": {"method": "Calculated by the harmonic theory of Allen and Feldman, in r²SCAN+rVV10 without spin, by our plane-wave PAW DFT code. That relaxed the cell's atoms again at its volume, to 0.003 eV/Å, and found its force constants by perturbation theory, at 300 eV and Γ. They were interpolated to 4×4×4 wavevectors. The long-ranged forces of the Born charges are left out in this cell, where the filled and empty levels at that k-point, which may be a defect's, lie within 0.5 eV, and the levels there are smeared by 0.05 eV. A mode's diffusivity sums its couplings to the others by the heat flux, and we gave that sum's delta function a Gaussian's standard deviation of 0.41 meV, which is four spacings of the lower half of the modes. The modes have Bose–Einstein statistics, and the structure is frozen at every temperature. Anharmonicity, the long free paths of sound waves, any electrons' heat and a film's interfaces are left out.", "known_error": "It usually reads low, and it failed its check on changes. For about 35 chalcogenide glasses and films at room temperature, it gave a median of about 0.75 of the measured value, and 0.6 to 1.15 for eight in ten. Most bulk selenides read about 0.7, as did Ge₂Sb₂Te₅, the best-measured film, while one laboratory's films and two Te-rich glasses mostly read high. It followed the changes among bulk Ge–Ga–Se glasses, but among like tellurides it did worse than assuming none. Other temperatures are unchecked, and many such glasses soften or crystallise below 600 K.", "at_300_k_w_per_m_k": 0.136, "along_x_y_and_z_at_300_k_w_per_m_k": [0.124, 0.135, 0.15], "by_temperature_w_per_m_k": {"100 K": 0.126, "150 K": 0.132, "200 K": 0.134, "250 K": 0.135, "300 K": 0.136, "400 K": 0.137, "500 K": 0.137, "600 K": 0.138}}, "run_times": ["r²SCAN+rVV10 relaxation, perturbation theory and Allen–Feldman sums in our DFT code (100 atoms): 790 s on 16 vCPUs (AMD EPYC)."]}